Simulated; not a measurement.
{"material": "amorphous Sb₃₅In₁₇Se₄₈", "family": "infrared chalcogenide glasses", "design": {"base": "Se", "second": "In", "second_percent": 17, "third": "Sb", "third_percent": 35, "fourth": null, "fourth_percent": 0}, "nominal_atomic_percent": {"In": 17.0, "Sb": 35.0, "Se": 48.0}, "method": "One cell of this glass, which learned potentials quenched from the melt and DFT then relaxed. One cell's values scatter about the glass's. The melts were cooled under a load, which was chosen to bring six trial glasses near their measured densities. So fast a quench leaves more disorder than a real glass has, and the composition may really crystallise or unmix. VASP then calculated the cells in r²SCAN+rVV10 at one k-point, without spin. A cell counts as relaxed if no force is over 0.15 eV/Å. A learned potential proposes how the ions follow a strain or a field, and directions in which it slides are pinned. That can leave one cell's modulus a fifth too high. The moduli are Voigt's averages, an upper bound. Neighbours are counted within 0.4 Å of the sum of their covalent radii but not across four-membered rings, and their means are over the atoms. The mean bond length averages each kind of bond's median. The formation energy is from the elements' crystals and molecules, whose runs had their own cutoff and k-meshes, with no correction. The electrons' responses are plain r²SCAN's. The spectrum is of independent electrons on a finer mesh, with the empty bands raised by HSE06's shift. Tauc's line is fitted where α is 100,000 to 400,000 per cm. The index is at 1550 nm, from that spectrum alone. The index leaves out the defects' absorption, below the Tauc gap or under 0.25 eV in r²SCAN. A nearly gapless cell's index can be a fifth from the others'.", "check_against_measurements": {"summary": "Against measurements on chalcogenide films and glasses, this method's mean error, and its root-mean-square error in a change, were: density 3% low and 4% (32 cases, and 1 with no value); Young's modulus 14% low and 20% (32 cases); index 7% high and 11% (18 cases); dielectric constant κ 4% high and 24% (8 cases, and 2 with no value); Tauc gap 22% low and 29% (27 cases). Over amorphous materials of all sorts, they were 1% high and 2% for 50 bond lengths, and 1% high and 13% for 53 coordination numbers. Between like materials the Tauc gap did no better than predicting no change. There were too few cases to judge dielectric constant κ. No formation energy or thermal conductivity was compared.", "properties": {"density": {"bar": "met", "least_change_taken_as_resolved": "10%"}, "Young's modulus": {"bar": "missed, with an error in a change of 20%, against a bar of 13% and 44% for predicting no change", "least_change_taken_as_resolved": "22%"}, "refractive index": {"bar": "missed, with an error in a change of 11%, against a bar of 3.5% and 22% for predicting no change", "least_change_taken_as_resolved": "13%"}, "mean bond length": {"bar": "missed, with an error in a change of 2.7% among films, against a bar of 2% and 22% for predicting no change", "least_change_taken_as_resolved": "4%"}, "mean coordination number": {"bar": "missed, with an error in a change of 13% (15% among films), against a bar of 10% and 69% for predicting no change", "least_change_taken_as_resolved": "17%"}}, "failed": {"Tauc gap, between like materials": "an error in a change of 29%, against a bar of 9% and 24% for predicting no change"}}, "atoms_in_the_cell": {"In": 17, "Sb": 35, "Se": 48}, "density_g_per_cm3": 5.573, "youngs_modulus_gpa": 28.453, "mean_coordination": 3.06, "mean_bond_length_angstrom": 2.713, "formation_energy_ev_per_atom": -0.275, "static_dielectric_constant": 26.607, "refractive_index": 3.738, "tauc_gap_ev": 0.877, "bulk_modulus_gpa": 23.083, "shear_modulus_gpa": 10.989, "electronic_dielectric_constant": 12.363, "hse06_gap_between_levels_at_gamma_ev": 1.1, "failures": [], "structure_from_the_learned_potential": {"cubic_cell_side_angstrom": 14.29, "positions_angstrom": {"In": [[2.011, 2.975, 14.04], [13.496, 1.434, 2.83], [3.392, 0.255, 11.69], [5.418, 8.049, 6.162], [4.937, 3.877, 5.166], [2.643, 7.841, 8.89], [10.591, 0.294, 9.972], [3.118, 10.992, 10.986], [1.987, 5.928, 2.814], [9.52, 10.397, 9.913], [12.463, 7.698, 9.865], [12.476, 11.718, 7.954], [1.031, 9.003, 5.236], [7.354, 6.715, 9.787], [11.913, 1.703, 13.315], [8.554, 7.643, 1.814], [2.552, 11.77, 6.963]], "Sb": [[10.411, 6.059, 13.266], [7.662, 4.761, 7.08], [6.628, 14.138, 4.139], [7.408, 9.182, 12.977], [4.253, 6.478, 10.877], [6.47, 11.32, 1.415], [9.809, 4.154, 11.059], [6.672, 1.063, 9.369], [4.297, 10.915, 4.893], [6.761, 9.158, 3.354], [8.002, 1.839, 6.97], [0.243, 5.473, 12.075], [6.602, 12.053, 6.14], [8.828, 10.544, 4.771], [6.116, 1.129, 14.169], [12.776, 1.177, 6.701], [9.146, 8.003, 6.208], [5.615, 4.944, 1.741], [4.255, 2.597, 10.365], [11.41, 5.17, 6.852], [13.809, 3.845, 8.035], [1.29, 12.493, 14.199], [12.466, 12.407, 1.497], [4.397, 12.827, 2.786], [6.134, 3.42, 12.415], [1.588, 9.122, 1.395], [10.147, 12.893, 13.999], [11.2, 10.12, 2.779], [12.613, 7.608, 2.052], [5.897, 12.581, 9.146], [10.529, 3.808, 2.592], [2.474, 1.803, 7.37], [10.686, 13.798, 5.483], [2.244, 7.409, 12.733], [0.938, 14.118, 5.928]], "Se": [[8.336, 0.966, 11.286], [1.465, 0.445, 3.513], [3.478, 0.814, 0.107], [10.136, 9.319, 0.531], [1.705, 3.148, 11.444], [12.724, 3.65, 3.985], [9.776, 12.596, 8.365], [12.317, 11.811, 5.354], [9.676, 1.128, 0.136], [7.928, 9.083, 8.245], [10.522, 5.98, 9.261], [4.06, 10.118, 8.58], [0.289, 6.229, 9.308], [10.279, 2.317, 8.131], [13.657, 10.779, 13.976], [10.516, 6.463, 3.283], [5.036, 12.496, 11.919], [12.126, 10.256, 10.153], [3.185, 10.622, 14.286], [3.651, 7.851, 2.439], [5.471, 8.796, 11.155], [11.749, 7.842, 6.762], [8.082, 11.395, 11.8], [3.228, 3.739, 3.256], [11.844, 13.46, 12.053], [6.616, 2.518, 1.976], [1.256, 12.993, 11.613], [1.24, 3.891, 6.146], [2.709, 7.3, 6.272], [1.117, 10.782, 3.367], [0.707, 5.004, 0.724], [12.617, 7.431, 12.54], [0.469, 10.179, 7.528], [7.612, 5.898, 0.163], [1.274, 9.136, 11.03], [4.759, 1.448, 6.08], [4.271, 4.637, 13.821], [12.063, 2.891, 11.017], [11.104, 0.352, 3.078], [5.124, 5.154, 7.432], [3.479, 13.543, 8.689], [9.185, 7.971, 11.526], [14.134, 1.181, 0.265], [7.364, 4.69, 4.477], [11.819, 4.198, 0.392], [13.299, 14.089, 8.861], [14.133, 6.885, 4.128], [8.322, 12.834, 2.437]]}}, "structure_relaxed_by_dft": {"cubic_cell_side_angstrom": 14.392, "positions_angstrom": {"In": [[2.026, 2.979, 14.211], [13.528, 1.426, 2.837], [3.472, 0.288, 11.765], [5.363, 8.299, 6.391], [4.937, 3.917, 5.154], [2.605, 8.034, 8.966], [10.67, 0.176, 10.011], [3.307, 10.962, 11.297], [1.989, 6.034, 2.812], [9.618, 10.418, 9.98], [12.585, 7.734, 9.901], [12.53, 11.783, 7.981], [1.086, 9.114, 5.213], [7.464, 6.572, 9.873], [11.992, 1.677, 13.39], [8.612, 7.695, 1.892], [2.556, 11.906, 7.068]], "Sb": [[10.483, 6.082, 13.329], [7.662, 4.757, 7.108], [6.732, 14.169, 4.034], [7.486, 9.275, 13.119], [4.313, 6.631, 10.904], [6.41, 11.226, 1.488], [9.929, 4.12, 11.111], [6.703, 1.154, 9.439], [4.272, 11.01, 4.984], [6.82, 9.119, 3.532], [8.06, 1.837, 7.007], [0.199, 5.491, 12.24], [6.6, 12.197, 6.191], [8.819, 10.687, 4.895], [6.209, 1.18, 14.262], [12.842, 1.233, 6.768], [9.207, 8.099, 6.262], [5.669, 5.032, 1.732], [4.206, 2.699, 10.485], [11.51, 5.214, 6.935], [13.981, 3.982, 8.09], [1.3, 12.634, 14.269], [12.586, 12.403, 1.473], [4.423, 12.866, 2.816], [6.136, 3.488, 12.505], [1.613, 9.177, 1.288], [10.25, 12.913, 14.058], [11.244, 10.193, 2.77], [12.666, 7.683, 2.102], [5.958, 12.724, 9.251], [10.602, 3.851, 2.638], [2.525, 1.839, 7.389], [10.806, 13.906, 5.471], [2.294, 7.396, 12.808], [0.905, 14.242, 5.988]], "Se": [[8.442, 0.983, 11.302], [1.367, 0.36, 3.541], [3.558, 0.823, 0.114], [10.21, 9.314, 0.512], [1.704, 3.207, 11.586], [12.799, 3.648, 4.043], [9.804, 12.601, 8.392], [12.456, 11.927, 5.373], [9.73, 1.048, 0.092], [8.025, 8.978, 8.405], [10.626, 5.987, 9.345], [4.064, 10.286, 8.7], [0.347, 6.261, 9.442], [10.318, 2.295, 8.221], [13.791, 10.88, 14.035], [10.613, 6.507, 3.333], [5.208, 12.713, 11.976], [12.25, 10.299, 10.198], [3.242, 10.74, 14.333], [3.684, 7.937, 2.353], [5.493, 8.963, 11.29], [11.857, 7.865, 6.834], [8.219, 11.442, 11.904], [3.216, 3.819, 3.231], [11.96, 13.529, 12.14], [6.669, 2.591, 1.966], [1.382, 13.061, 11.682], [1.301, 3.988, 6.185], [2.667, 7.371, 6.36], [1.182, 10.852, 3.277], [0.666, 5.036, 0.741], [12.665, 7.481, 12.601], [0.457, 10.258, 7.526], [7.708, 5.914, 0.22], [1.301, 9.203, 11.19], [4.721, 1.454, 5.997], [4.284, 4.657, 13.924], [12.205, 2.919, 11.099], [11.093, 0.386, 3.058], [5.132, 5.185, 7.451], [3.551, 13.744, 8.746], [9.194, 7.986, 11.615], [14.24, 1.192, 0.269], [7.386, 4.729, 4.488], [11.838, 4.174, 0.398], [13.316, 14.184, 8.903], [14.231, 6.971, 4.151], [8.284, 12.84, 2.296]]}}, "run_times": ["melt and quench on a learned NEP in LAMMPS, and an anneal on PET-MAD-S 1.6, 6 runs (100 atoms): 1,117 to 1,815 s each on 4 vCPUs (AMD EPYC).", "r²SCAN+rVV10 relaxation in VASP, 5 runs (100 atoms): 580 to 1,301 s each on 16 vCPUs (AMD EPYC, Intel Xeon).", "r²SCAN response to a field in VASP, 4 runs (100 atoms): 2,221 to 3,414 s each on 16 vCPUs (AMD EPYC).", "r²SCAN+rVV10 force constants in VASP, 4 runs (100 atoms): 540 to 851 s each on 16 vCPUs (AMD EPYC, Intel Xeon).", "r²SCAN+rVV10 elastic constants in VASP, 5 runs (100 atoms): 546 to 1,271 s each on 16 vCPUs (AMD EPYC, Intel Xeon).", "HSE06 levels in VASP, 4 runs (100 atoms): 165 to 295 s each on 16 vCPUs (AMD EPYC, Intel Xeon).", "r²SCAN optical spectrum in VASP, 4 runs (100 atoms): 339 to 803 s each on 16 vCPUs (AMD EPYC, Intel Xeon)."]}